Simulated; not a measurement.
{"material": "amorphous SiO₂/largely crystalline HfO₂ with an oxide layer of B", "family": "dipole layers between amorphous silica and largely crystalline hafnia", "design": {"dopant": "B", "codopant": null, "share": 50}, "added_cations_1e14_per_cm2": {"B": 7.26}, "method": "Learned potentials made this structure. NEP89 quenched the two films, and PET-MAD relaxed them, and then, with every mass set to 25 u, melted the middle of the stack at 5000 K, held it at 3200 K for 4.5 ps, cooled it to 1400 K in 9 ps and then to 100 K, and relaxed it. r²SCAN at 500 eV (PAW, Γ point, dipole correction) then relaxed it for up to 12 steps, towards 0.12 eV/Å. Atoms tagged 0 stayed where the potentials put them, and those tagged 2 moved as one body. A threshold shift is the vacuum step of a blank, which is the same stack with a layer of HfO₂, less this stack's.", "check_against_measurements": "This method missed its check: for six elements, differences between mean shifts were 0.32 V off, where 0.25 was allowed and predicting no change gives 0.44. That supports a large change's direction, and not its size. The other quantities are unchecked. No measured shift was compared for B.", "limits": "There is no silicon channel, gate metal or fixed charge, and the layer was put at the interface by hand. The potentials have no explicit long-range electrostatics. PET-MAD's energies favour large dipoles more than r²SCAN's do, so it probably exaggerates differences between layers. The slab's free faces can set its gap.", "note": "This is one small glass. Its step scatters by about 0.8 V from glass to glass, so only the mean of many is a prediction. A state's shares are as the DFT code divides it among the atoms, and another division would give other shares.", "caution": "Some of these results are doubtful; see the notes after them.", "zero_of_the_shifts": "The blank only adds HfO₂ to HfO₂, which should shift nothing, yet its vacuum step lies 0.26 ± 0.05 V from that of the stack with no layer, for an unknown cause. So the zero of these shifts is unsure by about that much, and those from the blank were mostly more negative than the measured ones. This layer's mean shift is negative from the blank and positive from the stack with no layer, so the calculation doesn't show which way it moves a threshold.", "threshold_shift_of_all_cells_V": {"mean": -0.07, "standard_error": 0.08, "cells": 127, "mean_from_the_stack_with_no_layer": 0.189}, "r2SCAN": {"vacuum_step_hafnia_less_silica_eV": -1.648, "slab_gap_eV": 4.393, "highest_filled_state_shares": {"O": 0.93, "Si": 0.0, "Hf": 0.05, "B": 0.01}, "lowest_empty_state_shares": {"O": 0.39, "Si": 0.0, "Hf": 0.61, "B": 0.0}, "threshold_shift_V": 0.055, "largest_force_left_eV_per_angstrom": 0.107, "dopants": {"B": {"effective_coordination_number": 2.96, "oxygen_bond_angstrom": 1.367, "share_of_its_oxygens_on_Si": 0.33, "share_of_its_oxygens_on_Hf": 0.57}}, "Si_O_Si_bridges": 44, "oxygens_on_one_Si": 8, "O_O_bonds": 0}, "structure_from_the_learned_potentials": {"cell_angstrom": [10.5, 10.5, 29.0], "elements": "O O O Si O O Si O O Si Si Si O O Si Si O Si O Si O Si Si Si O O Si O Si O O O Si Si O O Si O O Si O O Si O O O O O O O O O O Si O Si Si O O Si O O O O O O O O Si O O O O O O O Hf Hf Hf Hf Hf Hf O Hf O Hf O O O O Hf O Hf O O O Hf O O Hf O O O O O O Hf Hf O O O O Hf Hf O O O O O O O O O O Hf O O O O O Hf Hf Hf Hf O Hf O Hf O O O O O Hf O B O O B O B O O O B O B O B B O O B O", "tags": "10010000100000111011110111110010001010000100001011110011000110000111010121122221211111121222112222112211111121212121211121222121221122221212122111111111111111111111", "positions_angstrom": [[9.489, 3.362, 12.03], [1.394, 6.51, 7.601], [8.62, 4.161, 5.344], [1.105, 5.928, 10.703], [8.257, 10.079, 8.883], [5.277, 7.773, 5.816], [3.845, 8.242, 6.383], [9.301, 0.424, 6.782], [4.457, 7.455, 15.138], [4.896, 7.31, 9.094], [1.675, 0.043, 8.969], [8.517, 4.153, 8.472], [9.757, 8.275, 7.515], [2.667, 0.768, 7.932], [7.014, 9.493, 10.073], [6.389, 1.651, 11.196], [1.921, 0.298, 13.149], [6.628, 7.547, 6.669], [4.398, 6.14, 10.018], [1.451, 0.959, 11.759], [3.795, 2.47, 9.909], [7.665, 8.862, 13.053], [4.367, 3.67, 6.386], [4.714, 8.091, 13.681], [6.143, 0.299, 10.393], [10.42, 5.614, 11.739], [9.071, 4.789, 11.452], [10.341, 0.909, 11.697], [2.022, 5.938, 6.218], [6.277, 7.185, 8.236], [7.826, 9.052, 11.429], [3.202, 4.806, 6.252], [3.911, 0.792, 6.922], [8.727, 9.536, 7.433], [6.354, 2.698, 9.932], [3.847, 7.892, 7.987], [9.253, 1.847, 12.436], [3.892, 2.138, 5.964], [4.679, 3.568, 7.976], [0.535, 7.675, 8.322], [0.061, 2.708, 6.512], [7.758, 1.52, 11.968], [7.195, 4.681, 6.014], [7.486, 8.92, 6.602], [1.434, 8.998, 8.565], [0.747, 5.16, 5.502], [9.368, 1.633, 14.028], [3.81, 9.864, 6.141], [0.301, 6.955, 9.736], [5.67, 8.494, 10.004], [6.097, 8.931, 13.504], [1.962, 2.491, 11.721], [7.202, 4.192, 7.552], [10.064, 4.243, 6.163], [7.814, 5.404, 12.213], [3.809, 6.043, 11.548], [5.148, 2.332, 8.904], [7.341, 6.294, 5.953], [0.371, 0.977, 8.768], [2.865, 3.464, 10.803], [2.081, 0.114, 10.524], [2.702, 7.331, 5.629], [9.688, 4.899, 7.615], [8.979, 2.593, 8.588], [5.714, 4.137, 5.536], [1.801, 4.545, 10.092], [3.756, 4.44, 11.79], [8.531, 4.792, 9.929], [9.943, 1.676, 7.637], [4.696, 6.885, 12.577], [5.21, 1.019, 7.918], [8.523, 9.916, 13.906], [9.948, 0.872, 23.656], [8.822, 7.399, 17.706], [6.391, 4.398, 20.001], [1.199, 3.265, 21.64], [2.951, 4.683, 22.122], [1.199, 2.02, 23.228], [8.204, 7.265, 23.231], [10.287, 5.92, 18.217], [6.451, 4.684, 22.121], [8.242, 3.208, 19.416], [8.063, 9.776, 18.111], [8.304, 8.317, 19.527], [1.2, 4.336, 17.72], [6.193, 5.426, 18.229], [6.602, 7.086, 19.416], [8.21, 8.514, 21.649], [8.111, 4.738, 18.161], [1.2, 5.793, 21.841], [9.952, 9.929, 22.134], [1.202, 8.514, 21.648], [1.302, 3.17, 19.508], [10.044, 7.225, 19.785], [9.955, 8.561, 23.611], [2.95, 8.563, 23.604], [8.2, 2.018, 23.226], [2.948, 3.315, 23.597], [4.394, 6.788, 18.15], [4.429, 2.87, 19.707], [9.949, 3.314, 23.602], [4.699, 0.544, 21.838], [9.833, 9.779, 20.004], [7.158, 6.528, 16.349], [7.898, 1.859, 17.9], [1.446, 7.215, 18.027], [4.87, 8.282, 19.557], [3.178, 7.376, 16.686], [4.702, 5.797, 21.833], [0.887, 9.988, 17.987], [6.448, 3.314, 23.592], [2.966, 4.364, 20.045], [2.948, 9.931, 22.13], [6.486, 0.499, 18.389], [2.955, 6.12, 23.65], [6.183, 1.795, 19.807], [8.202, 0.541, 21.842], [10.044, 4.487, 19.887], [3.227, 9.504, 16.502], [10.114, 2.064, 19.109], [2.95, 0.874, 23.653], [5.0, 3.657, 18.0], [1.198, 0.542, 21.843], [4.697, 3.271, 21.638], [6.45, 9.932, 22.13], [4.788, 0.992, 16.976], [6.452, 6.121, 23.649], [5.115, 9.445, 17.886], [8.206, 3.265, 21.64], [8.203, 5.794, 21.838], [9.707, 0.448, 17.883], [4.603, 2.957, 16.143], [4.698, 2.02, 23.222], [4.703, 7.267, 23.228], [9.951, 6.119, 23.654], [9.952, 4.68, 22.126], [6.428, 9.613, 20.027], [1.202, 7.266, 23.232], [2.788, 1.853, 19.344], [6.453, 8.563, 23.602], [3.032, 9.125, 19.9], [4.701, 8.519, 21.646], [6.448, 0.874, 23.65], [1.088, 8.684, 19.422], [4.024, 0.843, 14.084], [4.244, 10.157, 17.033], [2.365, 5.668, 16.079], [5.608, 4.873, 16.135], [3.166, 10.409, 13.528], [6.7, 5.586, 14.167], [4.938, 1.741, 13.576], [2.316, 6.68, 11.485], [5.526, 2.579, 14.454], [5.18, 1.81, 12.239], [6.47, 5.673, 15.467], [3.5, 9.114, 13.355], [2.075, 4.467, 16.615], [9.569, 5.88, 16.213], [8.539, 6.629, 16.604], [7.589, 6.154, 13.301], [2.704, 3.339, 16.145], [9.481, 0.298, 15.933], [9.126, 0.43, 14.65], [8.162, 7.375, 13.482]]}, "structure_after_r2SCAN": {"cell_angstrom": [10.5, 10.5, 29.0], "elements": "O O O Si O O Si O O Si Si Si O O Si Si O Si O Si O Si Si Si O O Si O Si O O O Si Si O O Si O O Si O O Si O O O O O O O O O O Si O Si Si O O Si O O O O O O O O Si O O O O O O O Hf Hf Hf Hf Hf Hf O Hf O Hf O O O O Hf O Hf O O O Hf O O Hf O O O O O O Hf Hf O O O O Hf Hf O O O O O O O O O O Hf O O O O O Hf Hf Hf Hf O Hf O Hf O O O O O Hf O B O O B O B O O O B O B O B B O O B O", "tags": "10010000100000111011110111110010001010000100001011110011000110000111010121122221211111121222112222112211111121212121211121222121221122221212122111111111111111111111", "positions_angstrom": [[9.483, 3.299, 11.988], [1.394, 6.51, 7.601], [8.62, 4.161, 5.344], [1.086, 5.902, 10.694], [8.257, 10.079, 8.883], [5.277, 7.773, 5.816], [3.845, 8.242, 6.383], [9.301, 0.424, 6.782], [4.447, 7.382, 15.218], [4.896, 7.31, 9.094], [1.675, 0.043, 8.969], [8.517, 4.153, 8.472], [9.757, 8.275, 7.515], [2.667, 0.768, 7.932], [7.007, 9.494, 10.088], [6.378, 1.639, 11.21], [1.96, 0.269, 13.134], [6.628, 7.547, 6.669], [4.396, 6.153, 10.036], [1.46, 0.927, 11.758], [3.79, 2.459, 9.904], [7.642, 8.822, 13.08], [4.367, 3.67, 6.386], [4.69, 8.01, 13.75], [6.119, 0.293, 10.4], [10.404, 5.569, 11.729], [9.056, 4.74, 11.455], [10.348, 0.847, 11.718], [2.022, 5.938, 6.218], [6.277, 7.185, 8.236], [7.8, 9.054, 11.46], [3.202, 4.806, 6.252], [3.911, 0.792, 6.922], [8.727, 9.536, 7.433], [6.345, 2.69, 9.947], [3.847, 7.892, 7.987], [9.247, 1.791, 12.425], [3.892, 2.138, 5.964], [4.679, 3.568, 7.976], [0.535, 7.675, 8.322], [0.061, 2.708, 6.512], [7.756, 1.455, 11.961], [7.195, 4.681, 6.014], [7.486, 8.92, 6.602], [1.434, 8.998, 8.565], [0.747, 5.16, 5.502], [9.347, 1.587, 14.025], [3.81, 9.864, 6.141], [0.29, 6.943, 9.731], [5.671, 8.49, 10.004], [6.078, 8.838, 13.548], [1.938, 2.468, 11.699], [7.202, 4.192, 7.552], [10.064, 4.243, 6.163], [7.817, 5.317, 12.276], [3.787, 6.02, 11.554], [5.148, 2.332, 8.904], [7.341, 6.294, 5.953], [0.371, 0.977, 8.768], [2.845, 3.444, 10.787], [2.092, 0.095, 10.519], [2.702, 7.331, 5.629], [9.688, 4.899, 7.615], [8.979, 2.593, 8.588], [5.714, 4.137, 5.536], [1.78, 4.523, 10.07], [3.727, 4.416, 11.779], [8.509, 4.788, 9.934], [9.943, 1.676, 7.637], [4.654, 6.818, 12.633], [5.21, 1.019, 7.918], [8.471, 9.873, 13.972], [9.916, 0.757, 23.778], [8.824, 7.34, 17.817], [6.344, 4.32, 20.103], [1.167, 3.15, 21.762], [2.92, 4.568, 22.243], [1.167, 1.905, 23.35], [8.173, 7.15, 23.353], [10.284, 5.844, 18.336], [6.419, 4.569, 22.243], [8.228, 3.139, 19.525], [8.039, 9.714, 18.214], [8.285, 8.244, 19.638], [1.194, 4.25, 17.837], [6.177, 5.362, 18.322], [6.582, 7.017, 19.508], [8.178, 8.399, 21.77], [8.094, 4.667, 18.283], [1.169, 5.678, 21.963], [9.92, 9.814, 22.256], [1.171, 8.4, 21.77], [1.279, 3.077, 19.624], [10.023, 7.137, 19.9], [9.923, 8.446, 23.732], [2.918, 8.448, 23.726], [8.168, 1.903, 23.348], [2.917, 3.2, 23.718], [4.374, 6.731, 18.234], [4.41, 2.82, 19.807], [9.918, 3.199, 23.723], [4.668, 0.43, 21.959], [9.801, 9.686, 20.132], [7.173, 6.454, 16.444], [7.856, 1.8, 18.024], [1.436, 7.146, 18.136], [4.845, 8.206, 19.67], [3.158, 7.303, 16.768], [4.67, 5.682, 21.955], [0.808, 9.888, 18.066], [6.416, 3.199, 23.714], [2.933, 4.286, 20.163], [2.917, 9.816, 22.252], [6.448, 0.424, 18.499], [2.923, 6.005, 23.771], [6.124, 1.698, 19.922], [8.171, 0.426, 21.964], [10.023, 4.395, 20.01], [3.206, 9.444, 16.586], [10.096, 1.984, 19.184], [2.918, 0.76, 23.774], [4.99, 3.599, 18.089], [1.166, 0.428, 21.965], [4.666, 3.156, 21.76], [6.418, 9.817, 22.251], [4.77, 0.928, 17.052], [6.42, 6.006, 23.77], [5.053, 9.4, 18.023], [8.174, 3.15, 21.762], [8.171, 5.679, 21.959], [9.66, 0.392, 17.929], [4.597, 2.902, 16.232], [4.667, 1.906, 23.344], [4.672, 7.152, 23.349], [9.919, 6.004, 23.775], [9.92, 4.565, 22.248], [6.404, 9.525, 20.138], [1.17, 7.151, 23.354], [2.774, 1.789, 19.44], [6.421, 8.448, 23.723], [2.997, 9.044, 20.017], [4.67, 8.404, 21.767], [6.416, 0.759, 23.772], [1.056, 8.613, 19.521], [4.07, 0.761, 14.08], [4.21, 10.102, 17.13], [2.364, 5.581, 16.2], [5.616, 4.814, 16.203], [3.186, 10.348, 13.545], [6.719, 5.573, 14.24], [4.952, 1.709, 13.617], [2.292, 6.65, 11.483], [5.514, 2.528, 14.537], [5.202, 1.836, 12.283], [6.486, 5.622, 15.544], [3.472, 9.032, 13.444], [2.07, 4.377, 16.734], [9.58, 5.804, 16.342], [8.548, 6.559, 16.719], [7.602, 6.109, 13.34], [2.7, 3.25, 16.256], [9.427, 0.309, 15.975], [9.087, 0.404, 14.676], [8.174, 7.335, 13.466]]}, "notes_on_the_results": {"known_limit": "The melt's height was fixed by an assumed volume for each oxide, mostly near its crystal's, so the added thickness largely repeats that input, and says little about which volumes suit a glass. Also, the blank's own HfO₂ opens about two Si–O–Si bridges a cell, and leaves about four more oxygens on one Si, so a gain in bridges against the blank needn't mean that a layer makes any. "}, "run_times": ["melt and quench of 2 cells with the learned potential PET-MAD, 64 runs (164 atoms): 2,351 to 4,803 s each on 4 vCPUs (AMD EPYC, Intel Xeon).", "r²SCAN relaxation, 128 runs (164 atoms): 96 to 655 s each on 16 vCPUs (AMD EPYC, Intel Xeon).", "HSE06 single point, 4 runs (164 atoms): 414 to 902 s each on 16 vCPUs (AMD EPYC, Intel Xeon)."]}